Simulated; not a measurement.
{"property": "adsorption energy", "adsorbate": "MgCp2", "adsorbate_name": "bis(cyclopentadienyl)magnesium", "adsorbate_formula": "C10H10Mg", "surface": "bare CoSi₂(111), ending in a Si–Co–Si trilayer", "series": ["Adsorption of the compounds MCp2 on bare CoSi₂(111), ending in a Si–Co–Si trilayer, changing the central atom M", "Adsorption of MgCp2 on bare silicides and aluminides, changing the compound"], "definition": "The energy of the slab with one adsorbate, less those of the relaxed clean slab and the free adsorbate, so that a negative one means binding. It has no zero-point, thermal or spin–orbit term.", "method": "Plane-wave PAW DFT, with a dipole correction and Gaussian smearing of 0.2 eV, extrapolated to none. r²SCAN+rVV10 relaxed the slabs at a cutoff of 570 eV with a shifted 3×3 mesh. rev-vdW-DF2 and vdW-DF2 each relaxed the lowest structure and its references again, with no search of its own (so a looser form may be lower in it) and with the slab scaled to its own lattice, at 510 eV (570 for vdW-DF2). The free adsorbate is in a box, at Γ with 0.01 eV of smearing, relaxed from a conformer that the learned potential OrbMol chose. The DFT code's cutoffs are the middle of a smooth edge, and its single points have its search for lower electronic states. The slab's runs have no spin.", "slab": "The slab was cut from the bulk crystal, with 3 Si–Co–Si trilayers. The lowest is held at the bulk's places. Its cell has 54 Si and 27 Co, and one adsorbate on one side, which is 0.91 per nm².", "search": "The learned potential PET-MAD with D3 and another learned potential proposed poses from 240 starts and 48 further moves. DFT took a few steps in 14 trials, and went on to relax 5. The search was for the whole molecule, and didn't look for its reactions, whose products may lie much lower. A further search with PET-MAD, from 80 more starts, let the molecule's ligands slip on its metal, and DFT's trials include its best whole poses. Starts were put in contact, so a barrier may lie between the gas and a structure here.", "known_errors": "This sort of face wasn't checked against measurements. On others r²SCAN+rVV10 mostly bound small adsorbates too strongly, with mean errors of 23% for atoms, radicals and CO on bare metals, 31% for other molecules there and 41% on bare conducting compounds. Against the RPA on its own structures, on Cu, Ru, Mo and TiN, r²SCAN+rVV10 bound molecules more strongly by 0.42 eV on average (44%, in 38 cases), and atoms and radicals by 0.45 eV (12%, in 17). rev-vdW-DF2 did so by 21% and 13%. In 70 random cases, two searches that were at least as thorough as this one differed by over 0.05 eV in five (by up to 1.2 eV, or about 50%), and in a sixth only one of them found a minimum with the molecule whole. So a lower structure is missed in a few per cent or more. In 25 cases, 1.3 to 2 times the area moved the energy by 0.02 eV on average (1%), and 0.19 at most. On ten metallic faces two more held layers moved CO's and O's energies by 0.06 eV on average (2%), and by 0.13 at most.", "notes": ["A ligand has slipped or loosened, so that 3 of the molecule's 10 Mg–C bonds are still near a normal length."], "doubts": ["Some of these results are doubtful; see the notes after them."], "adsorption_energy_eV": {"r²SCAN+rVV10": -1.4, "rev-vdW-DF2": -1.13, "vdW-DF2": null}, "why_null": {"vdW-DF2": "It didn't keep this form in that functional. It is split into C5H5Mg (bonded to the surface's Co) and C5H5 (bonded to the surface's Si). Within the adsorbate 5 Mg–C bonds opened."}, "agreement": "The 2 functionals agree on the sign. They span 0.27 eV, or 19% of r²SCAN+rVV10's value.", "in_r²SCAN+rVV10": {"geometry": {"about": "A bond here is a distance within 0.4 Å of the sum of two covalent radii, or 0.3 Å with H.", "binding": "Its Mg is bonded to 1 Co and 1 Si of the surface; 1 of its H is bonded to 1 Co of the surface; 1 of its C is bonded to 1 Co and 1 Si of the surface; 1 of its C is bonded to 1 Si of the surface. Within the adsorbate 3 Mg–C bonds opened.", "bonds_to_the_surface": {"adsorbate Mg (which had bonds to 10 C) to surface Co": {"ang": [2.52], "bond_index_ICOBI": [0.16]}, "adsorbate H (which had bonds to 1 C) to surface Co": {"ang": [1.72], "bond_index_ICOBI": [0.11]}, "adsorbate C (which had bonds to 2 C, 1 H and 1 Mg) to surface Co": {"ang": [2.2], "bond_index_ICOBI": [0.17]}, "adsorbate C (which had bonds to 2 C, 1 H and 1 Mg) to surface Si": {"ang": [2.08, 2.15], "bond_index_ICOBI": [0.56, 0.5]}, "adsorbate Mg (which had bonds to 10 C) to surface Si": {"ang": [2.86], "bond_index_ICOBI": [0.12]}}, "height_of_its_lowest_C_over_the_outermost_Si_ang": 1.66, "its_most_changed_bonds_free_and_adsorbed_ang": {"Mg–C": [[2.322, 3.515], [2.322, 3.318], [2.322, 3.018], [2.322, 2.816]], "C–H": [[1.08, 1.178], [1.08, 1.091], [1.08, 1.083], [1.08, 1.083]], "C–C": [[1.418, 1.47], [1.418, 1.368], [1.418, 1.466], [1.418, 1.378]]}, "largest_move_in_the_slab_but_for_H_ang": {"Co": 0.27}, "shortest_distance_to_its_periodic_images_ang": 4.23}, "parts_of_the_energy_eV": {"straining_the_slab": 0.34, "straining_the_adsorbate": 3.52, "between_its_periodic_images_without_the_slab": -0.02, "joining_the_two_in_those_shapes": -5.24}, "rVV10's_term_within_the_whole_eV": -0.77, "bader_charges_e": {"net_on_the_adsorbate's_atoms": 0.12, "at_its_closest_bonds_before_and_after": {"adsorbate H (which had bonds to 1 C)": [0.03, 0.03], "surface Co": [-1.02, -1.23], "adsorbate C (which had bonds to 2 C, 1 H and 1 Mg)": [-0.2, -0.56], "adsorbate Mg (which had bonds to 10 C)": [1.71, 1.63]}}, "dipole_of_the_free_adsorbate_debye": 0.0, "work_function_clean_and_covered_eV": [5.33, 3.76], "d_band_centre_of_the_clean_site_from_the_fermi_level_eV": {"Co": -1.28}, "other_relaxed_structures": [{"binding": "1 of its C is bonded to 1 Si of the surface; its Mg is bonded to 1 Co of the surface. Within the adsorbate 3 Mg–C bonds opened.", "closest_bonds": ["adsorbate C (which had bonds to 2 C, 1 H and 1 Mg) to surface Si, 1.99 Å", "adsorbate Mg (which had bonds to 10 C) to surface Co, 2.89 Å"], "energy_from_the_same_zero_eV": -1.3}, {"binding": "Its Mg is bonded to 1 Co of the surface; 1 of its C is bonded to 1 Co and 1 Si of the surface; 1 of its H is bonded to 1 Co of the surface. Within the adsorbate 4 Mg–C bonds opened.", "closest_bonds": ["adsorbate Mg (which had bonds to 10 C) to surface Co, 2.67 Å", "adsorbate C (which had bonds to 2 C, 1 H and 1 Mg) to surface Si, 1.99 Å"], "energy_from_the_same_zero_eV": -1.26}, {"binding": "1 of its C is bonded to 1 Si of the surface.", "closest_bonds": ["adsorbate C (which had bonds to 2 C, 1 H and 1 Mg) to surface Si, 2.27 Å"], "energy_from_the_same_zero_eV": -0.75}], "structure": {"about": "In Å, from the slab's nearest atom, with z along the outward normal.", "cell_ang": [[11.259, 0.0, 0.0], [-5.629, 9.75, 0.0], [0.0, 0.0, 29.0]], "adsorbate": ["Mg -1.93 -3.22 2.34", "C -2.66 -4.62 4.10", "C -3.18 -5.43 3.11", "C -4.29 -4.75 2.48", "C -4.46 -3.51 3.21", "C -3.47 -3.42 4.17", "H -1.83 -4.86 4.75", "H -2.81 -6.41 2.82", "H -5.17 -5.31 2.15", "H -5.22 -2.77 3.00", "H -3.34 -2.61 4.87", "C -0.90 -1.49 4.08", "C -0.24 -1.55 2.86", "C -0.74 -0.46 2.02", "C -1.70 0.25 2.86", "C -1.81 -0.39 4.07", "H -0.71 -2.14 4.93", "H 0.59 -2.19 2.60", "H 0.14 0.25 1.69", "H -2.25 1.13 2.54", "H -2.47 -0.11 4.88"], "nearest_atoms_of_the_slab": ["Co 0.00 0.00 0.00", "Si -1.94 -1.09 0.43", "Si -3.82 -4.37 0.41", "Si 0.01 2.26 0.29", "Co -1.95 -3.24 -0.18", "Si 1.97 -1.12 0.34", "Si -3.79 2.18 0.36", "Si -1.88 -7.58 0.30", "Si -0.02 -4.35 0.40", "Si -7.55 -4.31 0.37", "Co -3.75 -6.51 -0.41", "Si -5.65 -1.08 0.33", "Si -5.65 -5.39 -1.08", "Co -5.67 -3.24 -0.35", "Co 1.83 -3.24 -0.26", "Si 1.84 1.05 -1.05", "Co -3.76 -0.01 -0.29", "Si -1.88 1.08 -1.02", "Co -1.88 3.26 -0.26", "Si -0.06 -2.16 -1.01"]}}, "as_the_other_functionals_relaxed_it": {"rev-vdW-DF2": {"lattice_longer_by_percent": 0.8, "bond_from_its_Mg_to_Co_ang": 2.52}}, "orbital_levels_from_the_vacuum_eV": {"about": "An empty level within 1.2 eV of the vacuum is left out.", "r²SCAN+rVV10": {"free_adsorbate": {"highest_filled": -5.53}}}, "notes_on_the_results": {"doubts": ["It counts as whole, but has 4 Mg–C bonds stretched by over 18%, and so has gone part of the way to a reaction."]}, "runs_below": "They are those on the slab with its adsorbate, and any that ran out of memory. The references' had like inputs, and are left out with their warnings. The first steps were stopped after six on purpose, which the DFT code can call a failure.", "run_times": ["relaxations with a learned potential, and not DFT (102 atoms): 27 s on one shared H100.", "search for poses with the learned potential PET-MAD-S 1.6.0 and D3, 2 runs (102 atoms): 1,690 to 2,424 s each on 16 vCPUs (AMD EPYC).", "r²SCAN+rVV10 first steps from several poses in the DFT code, 4 runs (102 atoms): 534 to 2,618 s each on 8 vCPUs (AMD EPYC, Intel Xeon).", "r²SCAN+rVV10 relaxation, 5 runs (102 atoms): 130 to 1,988 s each on 8 vCPUs (AMD EPYC, Intel Xeon).", "r²SCAN+rVV10 single point, 4 runs (102 atoms): 320 to 1,820 s each on 8 vCPUs (AMD EPYC, Intel Xeon).", "rev-vdW-DF2 relaxation (102 atoms): 450 s on 8 vCPUs (AMD EPYC).", "rev-vdW-DF2 single point (102 atoms): 74 s on 8 vCPUs (AMD EPYC).", "vdW-DF2 relaxation (102 atoms): 1,248 s on 8 vCPUs (AMD EPYC).", "vdW-DF2 single point (102 atoms): 101 s on 8 vCPUs (AMD EPYC)."]}